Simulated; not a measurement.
{"formula": "Nb5Rh6Ga", "space_group": "Immm", "property": "relaxed structure and formation energy", "method": {"name": "r²SCAN", "program": "dft", "known_error": "On alloys and other crystals with few anions or none in our tests, it missed measured formation enthalpies by 0.05 eV per atom and volumes by 1.5% on average. Its competing phases and elements may have used any of our builds. Put on one zero, their energies agreed within 0.13 meV per atom in nine of ten, but about one magnetic run in fifty ended in another state."}, "notes": ["A learned potential took the relaxation's first steps, and DFT finished it. No distortion of lower symmetry was looked for, except any that an order of spins or orbitals brings, so the crystal may be unstable against one.", "The hull is built from a list of measured and predicted phases of these elements, in the same method. Most of those were relaxed by a learned potential and then loosely by DFT, which in a few left the potential's cell as it was.", "In our tests the cohesive energies of 22 transition metals missed by 0.4 eV per atom on average, and a compound carries its elements' errors in proportion.", "The states at the Fermi level are averaged over about 0.1 eV.", "A label such as Nb1 counts that element's sites, in the structure's order.", "The formation energy is relative to bcc Nb, fcc Rh and α-Ga.", "Our list of phases has no other structure of this formula, so none was compared."], "values": {"formation_energy_eV_per_atom": -0.543, "energy_above_hull_meV_per_atom": 0, "cohesive_energy_eV_per_atom": 6.18, "band_gap_eV": 0.0, "states_at_fermi_level_per_eV_per_atom": 0.48, "unenhanced_sommerfeld_coefficient_mJ_per_K2_per_mol_of_atoms": 1.13, "density_g_per_cm3": 10.38, "volume_Å3_per_atom": 15.36, "magnetic_order": "none", "dimensions_of_bonding": 3, "is_polar": false, "nearest_neighbours_Å": {"Rh–Ga": 2.59, "Nb–Rh": 2.68, "Nb–Nb": 2.72}, "neighbours": {"Nb1": "4 Nb at 2.72 Å and 8 Rh (4 at 2.82 and 4 at 2.93 Å) [cuboctahedron]", "Nb2": "8 Rh (6 at 2.68 and 2 at 2.72 Å), 2 Nb at 2.96 Å and 2 Ga at 3.03 Å [cuboctahedron]", "Nb3": "4 Nb (2 at 2.72 and 2 at 2.96 Å) and 8 Rh (2 at 2.73, 4 at 2.85 and 2 at 2.87 Å) [cuboctahedron]", "Rh1": "2 Ga at 2.59 Å, 6 Nb (2 at 2.72, 2 at 2.73 and 2 at 2.93 Å) and 4 Rh at 2.91 Å", "Rh2": "1 Ga at 2.67 Å, 7 Nb at 2.68 to 2.87 Å and 4 Rh (2 at 2.90 and 2 at 2.91 Å) [cuboctahedron]", "Ga": "8 Rh (4 at 2.59 and 4 at 2.67 Å) and 4 Nb at 3.03 Å [cuboctahedron]"}, "lowest_mixture_of_other_formulas": [{"formula": "Nb2Rh5Ga", "space_group": "Pbam", "share_of_atoms": 0.533, "formation_energy_eV_per_atom": -0.647, "structure_is_from": "Alexandria"}, {"formula": "Nb2Rh", "space_group": "P4_2/mnm", "share_of_atoms": 0.4, "formation_energy_eV_per_atom": -0.365, "structure_is_from": "Alexandria"}, {"formula": "Rh2NbGa", "space_group": "I4/mmm", "share_of_atoms": 0.067, "formation_energy_eV_per_atom": -0.687, "structure_is_from": "Alexandria"}], "energy_above_that_mixture_meV_per_atom": -7}, "structure": {"cell": {"a": 4.125, "b": 7.305, "c": 12.233}, "sites": [["Nb", "2a", 0, 0, 0], ["Nb", "4i", 0, 0, 0.3183], ["Nb", "4j", 0.5, 0, 0.1446], ["Rh", "4h", 0, 0.215, 0.5], ["Rh", "8l", 0, 0.2661, 0.1673], ["Ga", "2d", 0.5, 0, 0.5]], "relaxed_in": "r²SCAN", "before_relaxation": {"source": "a guess, made by putting other elements into another crystal's structure, and relaxing or resizing it with learned potentials", "space_group": "Immm", "cell": {"a": 4.144, "b": 7.34, "c": 12.165}, "sites": [["Nb", "2a", 0, 0, 0], ["Nb", "4i", 0, 0, 0.3151], ["Nb", "4j", 0.5, 0, 0.145], ["Rh", "4h", 0, 0.2147, 0.5], ["Rh", "8l", 0, 0.2687, 0.1676], ["Ga", "2d", 0.5, 0, 0.5]]}}, "notes_on_the_results": {"notes": ["The relaxed crystal is itself among the listed phases, one built by analogy with a form of V₅Rh₆Ga.", "No lower state came from starting with parallel or opposed spins."]}, "run_times": {"relaxation_and_ground_state": ["The learned potential PET-MAD, first guess at the structure, which DFT may not use (12 atoms): 13 s on 4 vCPUs (AMD EPYC).", "r²SCAN single point, 10 runs (12 atoms): from 11 s (192 k-points, light settings) to 35 s (192 k-points, spin-polarised, light settings) on 4 vCPUs (AMD EPYC), summing to 3.6 min.", "r²SCAN single point, 2 runs (24 atoms, spin-polarised, light settings): 21 s (96 k-points) and 27 s (120 k-points) on 16 vCPUs (AMD EPYC).", "r²SCAN relaxation, 2 runs (12 atoms): 14 s (225 k-points, 6 steps) and 19 s (480 k-points, 5 steps) on 16 vCPUs (AMD EPYC).", "r²SCAN single point with band energies (12 atoms, 240 k-points, bands at 192 k-points): 15 s on 16 vCPUs (AMD EPYC).", "Together these used 41 vCPU-minutes."]}}